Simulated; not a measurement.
{"formula": "Na2NiSnF8", "space_group": "Cmmm", "property": "relaxed structure and formation energy", "method": {"name": "r²SCAN+U (U = 2.4 eV on Ni)", "program": "dft", "known_error": "On oxides and halides with a U in our tests, it missed measured formation enthalpies by 0.03 eV per atom and volumes by 1% on average. Its competing phases and elements may have used any of our builds. Put on one zero, their energies agreed within 0.13 meV per atom in nine of ten, but about one magnetic run in fifty ended in another state."}, "notes": ["A learned potential took the relaxation's first steps, and DFT finished it. No distortion of lower symmetry was looked for, except any that an order of spins or orbitals brings, so the crystal may be unstable against one.", "The values with spin–orbit coupling rest on a further run, with no atom moved and the spins started along c. All the others leave it out.", "The hull is built from a list of measured and predicted phases of these elements, in the same method. Most of those were relaxed by a learned potential and then loosely by DFT, which in a few left the potential's cell as it was.", "The energies of the metals with a U, and of O₂, F₂ and Cl₂, each have a shift that is fitted to measured formation enthalpies.", "In our tests on fluorides of Cr and Co, the method favoured the metal's higher valence by about 0.2 eV per metal atom, which bears on the energy above the hull.", "A label such as F1 counts that element's sites, in the structure's order.", "The formation energy is relative to bcc Na, Ni's fitted energy, grey Sn and F₂'s fitted energy.", "Our list of phases has no other structure of this formula, so none was compared.", "Its gap is called direct or indirect in the zone of the magnetic cell, which is twice as large as the crystal's primitive cell and folds its bands.", "In our tests on five chlorides and bromides, the gap in r²SCAN with a U was up to 1.5 eV too narrow. We have tested no fluoride, whose gap may be several eV too narrow.", "r²SCAN+U can choose the wrong magnetic order, or give one to a crystal that really has none."], "caution": "Some of these results are doubtful; see the notes after them.", "structure": {"cell": {"a": 6.903, "b": 7.251, "c": 6.454}, "sites": [["Na", "4k", 0, 0, 0.2358], ["Ni", "2b", 0.5, 0, 0], ["Sn", "2c", 0.5, 0, 0.5], ["F", "4g", 0.2269, 0, 0], ["F", "4h", 0.2165, 0, 0.5], ["F", "8n", 0, 0.3203, 0.2665]], "relaxed_in": "r²SCAN+U (U = 2.4 eV on Ni)", "before_relaxation": {"source": "a calculated one from the Alexandria database", "space_group": "Cmmm", "cell": {"a": 6.996, "b": 7.411, "c": 6.57}, "sites": [["Na", "4k", 0, 0, 0.2351], ["Ni", "2b", 0.5, 0, 0], ["Sn", "2c", 0.5, 0, 0.5], ["F", "4g", 0.228, 0, 0], ["F", "4h", 0.2162, 0, 0.5], ["F", "8n", 0, 0.3217, 0.2667]]}}, "values": {"formation_energy_eV_per_atom": -2.717, "energy_above_hull_meV_per_atom": 75, "band_gap_eV": 3.9, "gap_is_direct": false, "least_direct_gap_eV": 3.94, "density_g_per_cm3": 3.86, "volume_Å3_per_atom": 13.46, "magnetic_order": "antiferromagnetic", "kind_of_order_is_decided_in_this_method": false, "net_moment_μB_per_formula_unit": 0.0, "formation_energy_with_spin_orbit_eV_per_atom": -2.715, "band_gap_with_spin_orbit_eV": 3.9, "dimensions_of_bonding": 3, "is_polar": false, "nearest_neighbours_Å": {"Ni–F": 1.89, "Sn–F": 1.96, "Na–F": 2.18}, "neighbours": {"Na": "6 F (2 at 2.18, 2 at 2.27 and 2 at 2.33 Å) [NaF₆ octahedron, angles 82 to 93°]", "Ni": "6 F (2 at 1.89 and 4 at 2.16 Å, the nearest two 180° apart) [NiF₆ octahedron, uneven bonds, angles 74 to 106°]", "Sn": "6 F (2 at 1.96 and 4 at 1.99 Å) [SnF₆ octahedron, angles 82 to 98°]", "F1": "1 Ni at 1.89 Å and 2 Na at 2.18 Å", "F2": "1 Sn at 1.96 Å and 2 Na at 2.27 Å", "F3": "1 Sn at 1.99 Å, 1 Ni at 2.16 Å and 1 Na at 2.33 Å"}, "shortest_distances_of_other_pairs_Å": {"Na–Na": 3.04, "Ni–Sn": 3.23, "Na–Ni": 3.77, "Na–Sn": 3.85}, "lowest_mixture_of_other_formulas": [{"formula": "Na2SnF6", "space_group": "P4_2/mnm", "share_of_atoms": 0.75, "formation_energy_eV_per_atom": -2.953, "structure_is_from": "the Materials Project"}, {"formula": "NiF2", "space_group": "P4_2/mnm", "share_of_atoms": 0.25, "formation_energy_eV_per_atom": -2.309, "structure_is_from": "the Materials Project"}], "energy_above_that_mixture_meV_per_atom": 75}, "notes_on_the_results": {"notes": ["The lowest orders that were compared lie within 1 meV per magnetic atom of each other, so in this method the crystal would order only below about 10 K, if at all, unless other pairs of spins couple more strongly.", "Through its 6 F, Na shares edges with 2 Na, and corners with 4 Ni and 4 Sn. Through its 6 F, Ni shares edges with 2 Sn, and corners with 8 Na. Through its 6 F, Sn shares edges with 2 Ni, and corners with 8 Na.", "The magnetic order is undecided, since the lowest states are too close to rank with confidence.", "The gap depends on the order: in r²SCAN+U and on the same k-points, another state, with a net moment of 2.0 μB per formula unit, has a gap that is 0.11 eV narrower.", "Occupations of the d shells' natural orbitals, out of 1 for each spin, with U = 2.4 eV on Ni: Ni, majority 1.00 × 4, 0.99 and minority 1.00 × 3, 0.13, 0.06."]}, "run_times": {"relaxation_and_ground_state": ["The learned potential PET-OMat, first guess at the structure, which DFT may not use (12 atoms): 8 s on 4 vCPUs (Intel Xeon).", "r²SCAN+U single point, 12 runs: from 5 s (12 atoms, 36 k-points, light settings) to 35 s (12 atoms, 256 k-points, spin-polarised) on 4 vCPUs (Intel Xeon), summing to 2.6 min.", "r²SCAN+U single point (24 atoms, 128 k-points, spin-polarised): 18 s on 16 vCPUs (Intel Xeon).", "r²SCAN+U relaxation (12 atoms, 60 k-points, spin-polarised, 6 steps): 16 s on 16 vCPUs (Intel Xeon).", "r²SCAN+U single point with band energies, 3 runs (24 atoms, spin-polarised): from 6 s (24 k-points, bands at 10 k-points) to 28 s (128 k-points, bands at 70 k-points) on 16 vCPUs, summing to 46 s.", "r²SCAN+U+SOC single point with band energies (24 atoms, 24 k-points, bands at 10 k-points): 56 s on 16 vCPUs (Intel Xeon).", "Together these used 47 vCPU-minutes."]}}